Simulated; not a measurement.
{"formula": "CeSeBr", "space_group": "P2_1/c", "property": "orbital make-up of the electronic states", "method": {"name": "r²SCAN+rVV10, with Löwdin's projections of the states", "program": "our DFT code", "known_error": "In our tests on 61 crystals, our DFT code and VASP agreed within 0.05 eV on a centre and 1 point on a share nine times in ten, but another choice of orbitals often changes a share by 10 to 60% of itself, and typically moves a centre by 0.1 eV, or by 0.3 for an early metal's d and 0.7 for a metal's p."}, "notes": ["Our DFT code projects the states on free atoms' orbitals, made orthogonal by Löwdin's method, and our own script averages over energy, so counts and shares are approximate.", "A shell's centre is the mean energy of the middle 80% of its filled states, over all its element's atoms, and its marks are the means around their 10% and 90% points. Its count includes its share of the bonds, so a formally empty shell has one too.", "Energies are from the valence-band top, and states are counted down to −12 eV, or −17 for Ce 5d, Se 4p and Br 4p. A shell may have gaps between its marks, so its centre is a mean and needn't be a level. Weight in a distant band can pull a mark far out, and the centre too.", "The shares of the highest filled and the lowest empty state are means over any states that are degenerate with them. Those within 0.3 eV can differ, since a flatter band nearby can outweigh that state.", "The rest of the states lies in shells that aren't named, such as most elements' outer s, or in no orbital, as between the atoms. Most metals' empty p shells aren't projected on, so their neighbours' counts and shares take in part of that weight.", "The d shell of Ce is wide enough to take in part of the neighbours' states, so its weight in the filled states can be too high.", "These states are calculated without spin–orbit coupling, which would split Br 4p, Ce 4f and Se 4p.", "The remaining notes are on the crystal's structure and ground state.", "r²SCAN leaves the 4f electron of trivalent Ce at the Fermi level, which can make an insulator a metal. A partly filled 4f shell has several states in r²SCAN, and a calculation can end in one that is up to 0.1 eV per atom above the lowest.", "r²SCAN+rVV10 can choose the wrong magnetic order, or give one to a crystal that really has none."], "caution": "The crystal's structure or ground state is in some doubt; see the notes after the results.", "structure": {"cell": {"a": 7.261, "b": 7.183, "c": 7.41, "beta": 102.27}, "sites": [["Ce", "4e", 0.1877, 0.0441, 0.294], ["Se", "4e", 0.0654, 0.7462, 0.514], ["Br", "4e", 0.4482, 0.1912, 0.6457]], "relaxed_in": "r²SCAN+rVV10", "starting_structure": "a calculated one, made by putting other elements into a structure from the Materials Project or the Crystallography Open Database and relaxing it with the learned potential PET-OMat"}, "values": {"filled_shells": {"Ce 5d": {"electrons_per_atom": 1.7, "centre_eV": null, "lower_mark_eV": null, "upper_mark_eV": -1.9}, "Ce 4f": {"electrons_per_atom": 1.2, "centre_eV": -0.27, "lower_mark_eV": -2.2, "upper_mark_eV": 0.0}, "Se 4p": {"electrons_per_atom": 4.6, "centre_eV": -2.46, "lower_mark_eV": -3.7, "upper_mark_eV": -1.5}, "Br 4p": {"electrons_per_atom": 5.3, "centre_eV": -3.73, "lower_mark_eV": -4.7, "upper_mark_eV": -2.5}}, "shares_within_0.3_eV_of_the_valence_band_top_percent": {"Ce 4f": 97, "Se 4p": 1, "Ce 5d": 1}, "shares_within_0.3_eV_of_the_conduction_band_bottom_percent": {"Ce 4f": 95, "Ce 5d": 2, "Se 4p": 1, "Br 4p": 1, "the rest": 1}, "shares_of_the_highest_filled_state_percent": {"Ce 4f": 94, "Se 4p": 3, "Ce 5d": 2, "Br 4p": 1}, "shares_of_the_lowest_empty_state_percent": {"Ce 4f": 92, "Ce 5d": 6, "the rest": 1}, "other_spins_edge_below_the_valence_band_top_eV": 1.15, "other_spins_edge_above_the_conduction_band_bottom_eV": 0.68, "top_and_bottom_have_opposite_spins": false}, "ground_state": {"method": "r²SCAN+rVV10", "program": "our DFT code", "energy_above_hull_meV_per_atom": 12, "magnetic_order": "ferromagnetic", "kind_of_order_is_decided_in_this_method": false}, "notes_on_the_results": {"notes": ["Part of Ce 5d lies far down, among the s bands, which pull its lower mark down to −11.9 eV, and can pull its centre too, which comes out at −3.99 eV, so neither is given as a value.", "The remaining notes are on the crystal's structure and ground state.", "The magnetic order is undecided, since the lowest states are too close to rank with confidence.", "Beside the open 4f shell of trivalent Ce, the gap in r²SCAN+rVV10 usually opens at the 4f levels, and one of this size was typically a third of HSE06's in our tests."]}, "run_times": {"this_property": ["Our DFT code, r²SCAN+rVV10 single point with density of states (12 atoms, 4×4×4 k-mesh, 8×8×8 k-mesh for the density of states, spin-polarised): 8.8 min on 16 vCPUs (Intel Xeon)."]}}